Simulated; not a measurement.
{"formula": "Mg4Te3S", "space_group": "Pmn2_1", "property": "large polarons", "method": {"name": "r²SCAN+rVV10, by Fröhlich's model and Feynman's solution of it, from the band masses, the Born charges and the vibrations at Γ, with the response to a field in r²SCAN", "program": "dft", "known_error": "In our tests on six simple semiconductors and halides, the electrons' coupling lay within 20% of the value that follows from measurements in five (listed by Devreese, arXiv:cond-mat/0004497) and was half of it in CuCl (whose measured phonon we took from memory), and holes, edges of d or f bands and compounds of Pb, Bi or Po weren't tested."}, "notes": ["Spin–orbit coupling is left out. Where an edge is made of the levels of Te, other than s levels, it can change that carrier's mass severalfold, and the other values change with the mass.", "Masses are in electron masses, at the polar phonons' energy from each band edge, and α is the Fröhlich coupling. The model leaves out short-range forces, which can trap a carrier whatever its α.", "Here k is in the reciprocal vectors of the cell that is given.", "The remaining notes are on the crystal's structure and ground state.", "The gap in r²SCAN+rVV10 is typically 20 to 30% too narrow, by our tests.", "With spin–orbit coupling a gap in r²SCAN+rVV10 is usually too narrow, so it needn't be nearer the real one than the gap without."], "caution": "Some of these results are doubtful; see the notes after them.", "structure": {"cell": {"a": 8.837, "b": 7.648, "c": 7.172}, "sites": [["Mg", "2a", 0, 0.1335, 0], ["Mg", "2a", 0, 0.8259, 0.4546], ["Mg", "4b", 0.2308, 0.6783, 0.0009], ["Te", "2a", 0, 0.1581, 0.6114], ["Te", "4b", 0.2481, 0.3301, 0.1127], ["S", "2a", 0, 0.8285, 0.1112]], "relaxed_in": "r²SCAN+rVV10", "starting_structure": "a calculated one from the Alexandria database"}, "values": {"electron_frohlich_coupling": 0.627, "electron_polaron_binding_meV": 25, "electron_polaron_mass_m_e": 0.25, "hole_frohlich_coupling": 1.4, "hole_polaron_binding_meV": 56, "hole_polaron_mass_m_e": 1.2, "mean_longitudinal_polar_phonon_meV": 40}, "ground_state": {"method": "r²SCAN+rVV10", "program": "dft", "energy_above_hull_meV_per_atom": 28, "magnetic_order": "none"}, "notes_on_the_results": {"notes": ["ε∞ is 4.77 and ε₀ is 7.25, and 1/ε∞ − 1/ε₀, as a mean over directions, is 0.0716. The longitudinal polar modes that screen most lie between 32 and 44 meV.", "Electrons, at Γ: the conductivity mass is 0.22, and α uses ⟨√m⟩² = 0.22. Summed over the polar modes, α is 0.63, and with a mean phonon of 40 meV the length √(ħ/2mω) is 20.9 Å. The polaron is bound by 25.0 meV, and its mass is 0.25.", "Holes, at a point near k = (0, 0.25, 0): the conductivity mass is 0.87, and α uses ⟨√m⟩² = 1.1. Summed over the polar modes, α is 1.40, and with a mean phonon of 40 meV the length √(ħ/2mω) is 9.4 Å. The polaron is bound by 56.4 meV, and its mass is 1.2. With the band's anisotropy, the coupling is taken to add to the polaron's mass as α = 1.91 would in a round band. By direction and band, the masses run from about 0.35 to 2.4 or more, so one mass stands for them only roughly. At Γ the valence bands are within 0.02 eV of this edge, which a parabola with that conductivity mass wouldn't be, so the holes' values are rough.", "The remaining notes are on the crystal's structure and ground state.", "Learned potentials relaxed some other structures of this formula and put them higher, and DFT didn't calculate them, so one may still be lower."]}, "run_times": {"this_property": ["r²SCAN+rVV10 finite-difference Γ-point phonons with their ground state (16 atoms, 24 k-points): 2.3 min on 16 vCPUs (AMD EPYC).", "r²SCAN DFPT permittivity and Born charges with their ground state (16 atoms, 24 k-points, further k-points of its own for the field's response): 40 s on 16 vCPUs (AMD EPYC).", "r²SCAN+rVV10 single point with band energies, 2 runs (16 atoms, 24 k-points): 18 s (bands at 56 k-points) and 29 s (bands at 98 k-points) on 16 vCPUs (AMD EPYC).", "Together these used 60 vCPU-minutes."]}}